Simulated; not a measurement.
{"material": "amorphous Ge₀.₉Hf₀.₁O₂ on GaN", "family": "amorphous insulators on GaN and silicon carbide", "design": {"channel": "GaN", "host": "Ge", "guest": "Hf", "share": 0.1, "nitrogen": 0}, "what": "one periodic stack of amorphous Ge₀.₉Hf₀.₁O₂ and GaN(0001), with two interfaces", "formula": "Ga120Hf4Ge36H18N120O89", "method": "Quenched from the melt with the learned potential PET-MAD, and partly relaxed in r²SCAN with the channel's inner planes held. The barriers use this stack's line-up, HSE06 edges for the channel, and dielectric-dependent PBE0 edges for the vibrating glass. The channel is two mirrored halves, whose backs are capped with hydrogen and face each other across a gap.", "check_against_measurements": {"summary": "Barriers for holes were compared with 18 photoemission values from three groups, mostly of simple oxides on GaN. A change of insulator within one group's values was 0.63 eV off, against 1.03 eV for predicting no change, but among the metal oxides alone it was hardly better than predicting no change. Barriers for electrons failed the same check (1.6 eV off, no better than no change), and oxynitrides, the interface's own dipole and the other properties are unchecked.", "properties": {"barrier for holes": {"bar": "missed, with an error in a change of 0.63 eV, where 0.5 was allowed and predicting no change gives 1.03", "least_change_taken_as_resolved": "0.65 eV"}}, "failed": {"barrier for electrons": "an error in a change of 1.63 eV, against a bar of 0.50 and 1.60 for predicting no change"}}, "known_limit": "Against 12 measured cases on GaN and SiC, ten of this method's conduction edges were within about 0.8 eV, as often high as low. MgO's was about 3 eV too low, and that of an oxide of Al and Ti 1.5 eV too high. So a change in the barrier for electrons between insulators was no better than predicting none.", "caveats": ["By our own rule, a cell is partly crystallised if its cations' strongest Bragg peak is over half a perfect crystal's. Glassy ones have 0.15 to 0.4 of it, and some lie between.", "The hybrid's gaps of these glasses can miss those of real films by about 2 eV either way. Silica's is 9.9 eV against a measured 8.9 (Afanas'ev and Stesmans, 2000), and MgO's barriers on GaN are 2.3 eV for holes and 0.1 for electrons, against a measured 1.2 and 2.8 (Supardan and colleagues, 2019)."], "quench_ps": 13.8, "partly_crystallised": false, "strongest_bragg_peak_of_the_cations": 0.197, "barriers_ev": {"electrons": 1.203, "holes": 2.397}, "r2scan_gap_at_one_k_point_ev": 2.415, "largest_force_left_ev_angstrom": 0.05, "structure_from_learned_potential": {"lattice_angstrom": [[9.567, 5.524, 0.0], [-9.567, 5.524, 0.0], [0.0, 0.0, 48.802]], "sites_fractional": [["Ga", 0.0005, 0.4999, 0.5746], ["Ga", 0.1704, 0.8416, 0.576], ["Ga", 0.9962, 0.9983, 0.5745], ["Ga", 0.1668, 0.3333, 0.5739], ["Ga", 0.3363, 0.6678, 0.5748], ["Ga", 0.3295, 0.167, 0.5731], ["Ga", 0.4991, 0.498, 0.5747], ["Ga", 0.6675, 0.8331, 0.5732], ["Ga", 0.4993, 0.0037, 0.5752], ["Ga", 0.6622, 0.3296, 0.5762], ["Ga", 0.836, 0.6613, 0.5756], ["Ga", 0.8302, 0.1659, 0.574], ["N", 0.1676, 0.6698, 0.5634], ["N", 0.3336, 0.0017, 0.5607], ["N", 0.1604, 0.1648, 0.5608], ["N", 0.3336, 0.5005, 0.561], ["N", 0.5019, 0.8369, 0.5619], ["N", 0.4994, 0.3336, 0.5616], ["N", 0.6706, 0.6662, 0.5621], ["N", 0.8309, 0.9996, 0.561], ["N", 0.6649, 0.1672, 0.5613], ["N", 0.8318, 0.4938, 0.562], ["N", 0.999, 0.8313, 0.5622], ["N", 0.9987, 0.3338, 0.5618], ["Ga", 0.167, 0.6676, 0.5225], ["Ga", 0.3333, 0.9999, 0.5215], ["Ga", 0.1657, 0.1663, 0.5214], ["Ga", 0.3337, 0.5001, 0.5216], ["Ga", 0.5004, 0.8345, 0.5219], ["Ga", 0.5005, 0.3336, 0.5219], ["Ga", 0.6675, 0.6662, 0.522], ["Ga", 0.8332, 0.0, 0.5214], ["Ga", 0.666, 0.1669, 0.5219], ["Ga", 0.8327, 0.4987, 0.522], ["Ga", 1.0, 0.8329, 0.5222], ["Ga", 0.9997, 0.3334, 0.5218], ["N", 0.0, 0.5, 0.5086], ["N", 0.1667, 0.8333, 0.5086], ["N", 0.0, 0.0, 0.5086], ["N", 0.1667, 0.3333, 0.5086], ["N", 0.3333, 0.6667, 0.5086], ["N", 0.3333, 0.1667, 0.5086], ["N", 0.5, 0.5, 0.5086], ["N", 0.6667, 0.8333, 0.5086], ["N", 0.5, 0.0, 0.5086], ["N", 0.6667, 0.3333, 0.5086], ["N", 0.8333, 0.6667, 0.5086], ["N", 0.8333, 0.1667, 0.5086], ["Ga", 0.0, 0.5, 0.4685], ["Ga", 0.1667, 0.8333, 0.4685], ["Ga", 0.0, 0.0, 0.4685], ["Ga", 0.1667, 0.3333, 0.4685], ["Ga", 0.3333, 0.6667, 0.4685], ["Ga", 0.3333, 0.1667, 0.4685], ["Ga", 0.5, 0.5, 0.4685], ["Ga", 0.6667, 0.8333, 0.4685], ["Ga", 0.5, 0.0, 0.4685], ["Ga", 0.6667, 0.3333, 0.4685], ["Ga", 0.8333, 0.6667, 0.4685], ["Ga", 0.8333, 0.1667, 0.4685], ["N", 0.1667, 0.6667, 0.4554], ["N", 0.3333, 1.0, 0.4554], ["N", 0.1667, 0.1667, 0.4554], ["N", 0.3333, 0.5, 0.4554], ["N", 0.5, 0.8333, 0.4554], ["N", 0.5, 0.3333, 0.4554], ["N", 0.6667, 0.6667, 0.4554], ["N", 0.8333, 1.0, 0.4554], ["N", 0.6667, 0.1667, 0.4554], ["N", 0.8333, 0.5, 0.4554], ["N", 0.0, 0.8333, 0.4554], ["N", 1.0, 0.3333, 0.4554], ["Ga", 0.1667, 0.6667, 0.4153], ["Ga", 0.3333, 1.0, 0.4153], ["Ga", 0.1667, 0.1667, 0.4153], ["Ga", 0.3333, 0.5, 0.4153], ["Ga", 0.5, 0.8333, 0.4153], ["Ga", 0.5, 0.3333, 0.4153], ["Ga", 0.6667, 0.6667, 0.4153], ["Ga", 0.8333, 1.0, 0.4153], ["Ga", 0.6667, 0.1667, 0.4153], ["Ga", 0.8333, 0.5, 0.4153], ["Ga", 0.0, 0.8333, 0.4153], ["Ga", 1.0, 0.3333, 0.4153], ["N", 0.0, 0.5, 0.4022], ["N", 0.1667, 0.8333, 0.4022], ["N", 0.0, 0.0, 0.4022], ["N", 0.1667, 0.3333, 0.4022], ["N", 0.3333, 0.6667, 0.4022], ["N", 0.3333, 0.1667, 0.4022], ["N", 0.5, 0.5, 0.4022], ["N", 0.6667, 0.8333, 0.4022], ["N", 0.5, 0.0, 0.4022], ["N", 0.6667, 0.3333, 0.4022], ["N", 0.8333, 0.6667, 0.4022], ["N", 0.8333, 0.1667, 0.4022], ["Ga", 0.0, 0.5, 0.3621], ["Ga", 0.1667, 0.8333, 0.3621], ["Ga", 0.0, 0.0, 0.3621], ["Ga", 0.1667, 0.3333, 0.3621], ["Ga", 0.3333, 0.6667, 0.3621], ["Ga", 0.3333, 0.1667, 0.3621], ["Ga", 0.5, 0.5, 0.3621], ["Ga", 0.6667, 0.8333, 0.3621], ["Ga", 0.5, 0.0, 0.3621], ["Ga", 0.6667, 0.3333, 0.3621], ["Ga", 0.8333, 0.6667, 0.3621], ["Ga", 0.8333, 0.1667, 0.3621], ["N", 0.1667, 0.6667, 0.3489], ["N", 0.3333, 1.0, 0.3489], ["N", 0.1667, 0.1667, 0.3489], ["N", 0.3333, 0.5, 0.3489], ["N", 0.5, 0.8333, 0.3489], ["N", 0.5, 0.3333, 0.3489], ["N", 0.6667, 0.6667, 0.3489], ["N", 0.8333, 1.0, 0.3489], ["N", 0.6667, 0.1667, 0.3489], ["N", 0.8333, 0.5, 0.3489], ["N", 0.0, 0.8333, 0.3489], ["N", 1.0, 0.3333, 0.3489], ["H", 0.3333, 1.0, 0.328], ["H", 0.1667, 0.1667, 0.328], ["H", 0.3333, 0.5, 0.328], ["H", 0.5, 0.8333, 0.328], ["H", 0.6667, 0.6667, 0.328], ["H", 0.6667, 0.1667, 0.328], ["H", 0.8333, 0.5, 0.328], ["H", 0.0, 0.8333, 0.328], ["H", 1.0, 0.3333, 0.328], ["Ga", 0.9993, 0.5033, 0.9982], ["Ga", 0.1681, 0.8367, 0.9992], ["Ga", 0.004, 0.0008, 0.9997], ["Ga", 0.1674, 0.3315, 0.0049], ["Ga", 0.335, 0.6685, 0.0002], ["Ga", 0.3382, 0.1662, 0.0011], ["Ga", 0.4983, 0.4966, 0.0011], ["Ga", 0.6632, 0.8302, 0.0017], ["Ga", 0.5029, 0.0019, 0.0023], ["Ga", 0.671, 0.3355, 0.0005], ["Ga", 0.8273, 0.6658, 0.9975], ["Ga", 0.8344, 0.1594, 0.9963], ["N", 0.1668, 0.668, 0.0122], ["N", 0.3357, 0.0003, 0.0144], ["N", 0.1725, 0.168, 0.0141], ["N", 0.3314, 0.4999, 0.0136], ["N", 0.5003, 0.8345, 0.0145], ["N", 0.5024, 0.3321, 0.0146], ["N", 0.6629, 0.6641, 0.0137], ["N", 0.8337, 0.9969, 0.0129], ["N", 0.6739, 0.1678, 0.0123], ["N", 0.8354, 0.5047, 0.0128], ["N", 0.9973, 0.8306, 0.012], ["N", 0.9986, 0.3321, 0.011], ["Ga", 0.1665, 0.6672, 0.0524], ["Ga", 0.3333, 0.9997, 0.0537], ["Ga", 0.1676, 0.1657, 0.054], ["Ga", 0.3343, 0.5012, 0.0538], ["Ga", 0.5002, 0.8334, 0.0538], ["Ga", 0.5005, 0.333, 0.0536], ["Ga", 0.667, 0.6662, 0.0533], ["Ga", 0.8335, 0.0001, 0.0527], ["Ga", 0.6683, 0.1673, 0.0527], ["Ga", 0.8336, 0.5015, 0.0526], ["Ga", 0.9991, 0.8322, 0.0523], ["Ga", 0.9979, 0.3332, 0.0527], ["N", 0.0, 0.5, 0.0663], ["N", 0.1667, 0.8333, 0.0663], ["N", 0.0, 0.0, 0.0663], ["N", 0.1667, 0.3333, 0.0663], ["N", 0.3333, 0.6667, 0.0663], ["N", 0.3333, 0.1667, 0.0663], ["N", 0.5, 0.5, 0.0663], ["N", 0.6667, 0.8333, 0.0663], ["N", 0.5, 0.0, 0.0663], ["N", 0.6667, 0.3333, 0.0663], ["N", 0.8333, 0.6667, 0.0663], ["N", 0.8333, 0.1667, 0.0663], ["Ga", 0.0, 0.5, 0.1064], ["Ga", 0.1667, 0.8333, 0.1064], ["Ga", 0.0, 0.0, 0.1064], ["Ga", 0.1667, 0.3333, 0.1064], ["Ga", 0.3333, 0.6667, 0.1064], ["Ga", 0.3333, 0.1667, 0.1064], ["Ga", 0.5, 0.5, 0.1064], ["Ga", 0.6667, 0.8333, 0.1064], ["Ga", 0.5, 0.0, 0.1064], ["Ga", 0.6667, 0.3333, 0.1064], ["Ga", 0.8333, 0.6667, 0.1064], ["Ga", 0.8333, 0.1667, 0.1064], ["N", 0.1667, 0.6667, 0.1196], ["N", 0.3333, 1.0, 0.1196], ["N", 0.1667, 0.1667, 0.1196], ["N", 0.3333, 0.5, 0.1196], ["N", 0.5, 0.8333, 0.1196], ["N", 0.5, 0.3333, 0.1196], ["N", 0.6667, 0.6667, 0.1196], ["N", 0.8333, 1.0, 0.1196], ["N", 0.6667, 0.1667, 0.1196], ["N", 0.8333, 0.5, 0.1196], ["N", 0.0, 0.8333, 0.1196], ["N", 1.0, 0.3333, 0.1196], ["Ga", 0.1667, 0.6667, 0.1597], ["Ga", 0.3333, 1.0, 0.1597], ["Ga", 0.1667, 0.1667, 0.1597], ["Ga", 0.3333, 0.5, 0.1597], ["Ga", 0.5, 0.8333, 0.1597], ["Ga", 0.5, 0.3333, 0.1597], ["Ga", 0.6667, 0.6667, 0.1597], ["Ga", 0.8333, 1.0, 0.1597], ["Ga", 0.6667, 0.1667, 0.1597], ["Ga", 0.8333, 0.5, 0.1597], ["Ga", 0.0, 0.8333, 0.1597], ["Ga", 1.0, 0.3333, 0.1597], ["N", 0.0, 0.5, 0.1728], ["N", 0.1667, 0.8333, 0.1728], ["N", 0.0, 0.0, 0.1728], ["N", 0.1667, 0.3333, 0.1728], ["N", 0.3333, 0.6667, 0.1728], ["N", 0.3333, 0.1667, 0.1728], ["N", 0.5, 0.5, 0.1728], ["N", 0.6667, 0.8333, 0.1728], ["N", 0.5, 0.0, 0.1728], ["N", 0.6667, 0.3333, 0.1728], ["N", 0.8333, 0.6667, 0.1728], ["N", 0.8333, 0.1667, 0.1728], ["Ga", 0.0, 0.5, 0.2129], ["Ga", 0.1667, 0.8333, 0.2129], ["Ga", 0.0, 0.0, 0.2129], ["Ga", 0.1667, 0.3333, 0.2129], ["Ga", 0.3333, 0.6667, 0.2129], ["Ga", 0.3333, 0.1667, 0.2129], ["Ga", 0.5, 0.5, 0.2129], ["Ga", 0.6667, 0.8333, 0.2129], ["Ga", 0.5, 0.0, 0.2129], ["Ga", 0.6667, 0.3333, 0.2129], ["Ga", 0.8333, 0.6667, 0.2129], ["Ga", 0.8333, 0.1667, 0.2129], ["N", 0.1667, 0.6667, 0.226], ["N", 0.3333, 1.0, 0.226], ["N", 0.1667, 0.1667, 0.226], ["N", 0.3333, 0.5, 0.226], ["N", 0.5, 0.8333, 0.226], ["N", 0.5, 0.3333, 0.226], ["N", 0.6667, 0.6667, 0.226], ["N", 0.8333, 1.0, 0.226], ["N", 0.6667, 0.1667, 0.226], ["N", 0.8333, 0.5, 0.226], ["N", 0.0, 0.8333, 0.226], ["N", 1.0, 0.3333, 0.226], ["H", 0.3333, 1.0, 0.2469], ["H", 0.1667, 0.1667, 0.2469], ["H", 0.3333, 0.5, 0.2469], ["H", 0.5, 0.8333, 0.2469], ["H", 0.6667, 0.6667, 0.2469], ["H", 0.6667, 0.1667, 0.2469], ["H", 0.8333, 0.5, 0.2469], ["H", 0.0, 0.8333, 0.2469], ["H", 1.0, 0.3333, 0.2469], ["O", 0.1503, 0.7503, 0.8002], ["Ge", 0.0942, 0.1404, 0.7478], ["Ge", 0.9275, 0.5756, 0.6361], ["O", 0.4796, 0.0203, 0.612], ["Ge", 0.2575, 0.0336, 0.6304], ["Ge", 0.4483, 0.2192, 0.895], ["O", 0.1806, 0.2164, 0.7778], ["O", 0.8053, 0.4967, 0.7181], ["O", 0.7095, 0.0775, 0.8483], ["Ge", 0.2531, 0.7394, 0.8984], ["Hf", 0.2443, 0.899, 0.8344], ["O", 0.4423, 0.3056, 0.7956], ["O", 0.8412, 0.9002, 0.9255], ["O", 0.8013, 0.0006, 0.6579], ["O", 0.5701, 0.8732, 0.9148], ["O", 0.2902, 0.6124, 0.811], ["O", 0.3482, 0.8008, 0.7197], ["O", 0.6634, 0.8111, 0.6135], ["O", 0.7852, 0.6704, 0.961], ["Ge", 0.0713, 0.3215, 0.905], ["Ge", 0.5186, 0.3442, 0.9513], ["O", 0.9058, 0.7806, 0.7958], ["Ge", 0.8142, 0.1806, 0.735], ["Ge", 0.0958, 0.4115, 0.6335], ["O", 0.8391, 0.136, 0.9591], ["O", 0.168, 0.5536, 0.7572], ["O", 0.4952, 0.6465, 0.6611], ["O", 0.45, 0.8397, 0.7712], ["O", 0.4472, 0.9287, 0.8248], ["O", 0.325, 0.5511, 0.7096], ["Hf", 0.5729, 0.1392, 0.8384], ["O", 0.4598, 0.4439, 0.8586], ["O", 0.6455, 0.486, 0.7609], ["O", 0.9862, 0.4668, 0.8038], ["Ge", 0.8514, 0.2997, 0.7956], ["O", 0.5229, 0.3645, 0.9163], ["Ge", 0.0674, 0.8366, 0.7802], ["O", 0.3587, 0.6759, 0.9635], ["O", 0.3398, 0.6422, 0.8941], ["O", 0.4701, 0.4587, 0.9648], ["Ge", 0.8115, 0.1539, 0.6459], ["O", 0.9664, 0.9832, 0.6115], ["O", 0.6856, 0.8898, 0.8052], ["O", 0.1448, 0.0094, 0.6594], ["Ge", 0.0272, 0.4949, 0.9306], ["O", 0.6654, 0.3455, 0.9635], ["O", 0.4134, 0.5169, 0.7594], ["Ge", 0.8978, 0.4464, 0.6965], ["O", 0.0798, 0.6378, 0.9079], ["O", 0.364, 0.1095, 0.8325], ["O", 0.3675, 0.68, 0.6117], ["O", 0.826, 0.2975, 0.7601], ["O", 0.6037, 0.6488, 0.9131], ["O", 0.5095, 0.2722, 0.7141], ["O", 0.3785, 0.1688, 0.9632], ["Ge", 0.8249, 0.9018, 0.633], ["Ge", 0.5082, 0.4696, 0.7818], ["O", 0.4885, 0.9839, 0.9636], ["Ge", 0.5222, 0.7252, 0.8942], ["O", 0.2126, 0.5238, 0.6579], ["O", 0.0142, 0.4997, 0.6156], ["O", 0.5589, 0.734, 0.858], ["Ge", 0.6323, 0.4365, 0.726], ["Ge", 0.5104, 0.8805, 0.7381], ["O", 0.9301, 0.3562, 0.9066], ["O", 0.0943, 0.7631, 0.7495], ["O", 0.6516, 0.3201, 0.6139], ["Ge", 0.1069, 0.8845, 0.7246], ["O", 0.4078, 0.1246, 0.6542], ["O", 0.0219, 0.1509, 0.9123], ["O", 0.9278, 0.1178, 0.7415], ["Ge", 0.4984, 0.6555, 0.6252], ["O", 0.2815, 0.8406, 0.87], ["Ge", 0.2705, 0.1761, 0.8052], ["O", 0.541, 0.5968, 0.8079], ["Ge", 0.341, 0.5013, 0.6736], ["Ge", 0.0085, 0.8363, 0.6664], ["O", 0.8063, 0.1459, 0.6106], ["Ge", 0.5822, 0.5983, 0.8435], ["Ge", 0.7152, 0.7476, 0.9407], ["O", 0.1653, 0.3466, 0.611], ["O", 0.3271, 0.8329, 0.929], ["Hf", 0.3318, 0.1827, 0.6932], ["O", 0.3915, 0.0687, 0.9143], ["O", 0.9024, 0.9669, 0.8401], ["O", 0.7587, 0.6537, 0.845], ["O", 0.2035, 0.2415, 0.8299], ["O", 0.3346, 0.3447, 0.6728], ["O", 0.2888, 0.1952, 0.8829], ["O", 0.3065, 0.1756, 0.6096], ["Ge", 0.8002, 0.0304, 0.8257], ["O", 0.0501, 0.9593, 0.7509], ["O", 0.2642, 0.9922, 0.7098], ["Ge", 0.8995, 0.8109, 0.8318], ["O", 0.9789, 0.5258, 0.9619], ["O", 0.8493, 0.6262, 0.6121], ["O", 0.6321, 0.8172, 0.9635], ["O", 0.5892, 0.7809, 0.7297], ["O", 0.9718, 0.8135, 0.7013], ["O", 0.5072, 0.5162, 0.6119], ["Ge", 0.2145, 0.6276, 0.7249], ["Ge", 0.2781, 0.3135, 0.8613], ["O", 0.6982, 0.2719, 0.8111], ["O", 0.844, 0.4541, 0.6628], ["O", 0.1519, 0.4353, 0.9337], ["O", 0.861, 0.2772, 0.7045], ["O", 0.1849, 0.8945, 0.9638], ["O", 0.0465, 0.0638, 0.9651], ["O", 0.5754, 0.542, 0.7091], ["O", 0.198, 0.1989, 0.7188], ["O", 0.0516, 0.836, 0.8461], ["O", 0.1795, 0.8761, 0.6129], ["Ge", 0.4869, 0.6016, 0.7286], ["O", 0.5724, 0.2309, 0.8722], ["Ge", 0.3395, 0.9949, 0.9463], ["Ge", 0.1495, 0.5905, 0.792], ["Ge", 0.4764, 0.8284, 0.9466], ["O", 0.1672, 0.3683, 0.8744], ["O", 0.6662, 0.1575, 0.6585], ["O", 0.9725, 0.292, 0.656], ["Hf", 0.4805, 0.7882, 0.8074], ["Ge", 0.5605, 0.1676, 0.633], ["O", 0.197, 0.9912, 0.797], ["Ge", 0.9287, 0.0642, 0.9417], ["O", 0.0544, 0.7147, 0.6556], ["O", 0.8426, 0.7838, 0.6537], ["O", 0.636, 0.0512, 0.7309], ["O", 0.9003, 0.1765, 0.8044], ["O", 0.0758, 0.5716, 0.7027]]}, "structure_after_r2scan": {"lattice_angstrom": [[9.567, 5.524, 0.0], [-9.567, 5.524, 0.0], [0.0, 0.0, 48.802]], "sites_fractional": [["Ga", 0.0002, 0.5, 0.5744], ["Ga", 0.1699, 0.8416, 0.576], ["Ga", 0.9956, 0.9984, 0.5746], ["Ga", 0.1666, 0.3336, 0.574], ["Ga", 0.336, 0.6678, 0.5748], ["Ga", 0.3291, 0.1671, 0.5733], ["Ga", 0.4991, 0.4983, 0.5747], ["Ga", 0.6672, 0.8332, 0.5732], ["Ga", 0.499, 0.0036, 0.5751], ["Ga", 0.6617, 0.3294, 0.5763], ["Ga", 0.8357, 0.6614, 0.5756], ["Ga", 0.8298, 0.166, 0.574], ["N", 0.1674, 0.6699, 0.5635], ["N", 0.3333, 0.002, 0.5608], ["N", 0.1603, 0.1651, 0.561], ["N", 0.3334, 0.5005, 0.5611], ["N", 0.5017, 0.8369, 0.562], ["N", 0.499, 0.3335, 0.5617], ["N", 0.6706, 0.6666, 0.5621], ["N", 0.8307, 0.9997, 0.5611], ["N", 0.6648, 0.1674, 0.5613], ["N", 0.8314, 0.4938, 0.5621], ["N", 0.9987, 0.8315, 0.5622], ["N", 0.9984, 0.3339, 0.5619], ["Ga", 0.167, 0.6678, 0.5224], ["Ga", 0.3334, 0.0001, 0.5215], ["Ga", 0.1656, 0.1664, 0.5215], ["Ga", 0.3336, 0.5001, 0.5216], ["Ga", 0.5003, 0.8345, 0.5218], ["Ga", 0.5003, 0.3335, 0.5219], ["Ga", 0.6676, 0.6664, 0.5219], ["Ga", 0.8332, 0.0001, 0.5214], ["Ga", 0.666, 0.1669, 0.5218], ["Ga", 0.8325, 0.4986, 0.522], ["Ga", 0.9999, 0.8329, 0.5222], ["Ga", 0.9998, 0.3334, 0.5217], ["N", 0.0, 0.5, 0.5086], ["N", 0.1667, 0.8333, 0.5086], ["N", 0.0, 0.0, 0.5086], ["N", 0.1667, 0.3333, 0.5086], ["N", 0.3333, 0.6667, 0.5086], ["N", 0.3333, 0.1667, 0.5086], ["N", 0.5, 0.5, 0.5086], ["N", 0.6667, 0.8333, 0.5086], ["N", 0.5, 0.0, 0.5086], ["N", 0.6667, 0.3333, 0.5086], ["N", 0.8333, 0.6667, 0.5086], ["N", 0.8333, 0.1667, 0.5086], ["Ga", 0.0, 0.5, 0.4685], ["Ga", 0.1667, 0.8333, 0.4685], ["Ga", 0.0, 0.0, 0.4685], ["Ga", 0.1667, 0.3333, 0.4685], ["Ga", 0.3333, 0.6667, 0.4685], ["Ga", 0.3333, 0.1667, 0.4685], ["Ga", 0.5, 0.5, 0.4685], ["Ga", 0.6667, 0.8333, 0.4685], ["Ga", 0.5, 0.0, 0.4685], ["Ga", 0.6667, 0.3333, 0.4685], ["Ga", 0.8333, 0.6667, 0.4685], ["Ga", 0.8333, 0.1667, 0.4685], ["N", 0.1667, 0.6667, 0.4554], ["N", 0.3333, 1.0, 0.4554], ["N", 0.1667, 0.1667, 0.4554], ["N", 0.3333, 0.5, 0.4554], ["N", 0.5, 0.8333, 0.4554], ["N", 0.5, 0.3333, 0.4554], ["N", 0.6667, 0.6667, 0.4554], ["N", 0.8333, 1.0, 0.4554], ["N", 0.6667, 0.1667, 0.4554], ["N", 0.8333, 0.5, 0.4554], ["N", 0.0, 0.8333, 0.4554], ["N", 1.0, 0.3333, 0.4554], ["Ga", 0.1667, 0.6667, 0.4153], ["Ga", 0.3333, 1.0, 0.4153], ["Ga", 0.1667, 0.1667, 0.4153], ["Ga", 0.3333, 0.5, 0.4153], ["Ga", 0.5, 0.8333, 0.4153], ["Ga", 0.5, 0.3333, 0.4153], ["Ga", 0.6667, 0.6667, 0.4153], ["Ga", 0.8333, 1.0, 0.4153], ["Ga", 0.6667, 0.1667, 0.4153], ["Ga", 0.8333, 0.5, 0.4153], ["Ga", 0.0, 0.8333, 0.4153], ["Ga", 1.0, 0.3333, 0.4153], ["N", 0.0, 0.5, 0.4022], ["N", 0.1667, 0.8333, 0.4022], ["N", 0.0, 0.0, 0.4022], ["N", 0.1667, 0.3333, 0.4022], ["N", 0.3333, 0.6667, 0.4022], ["N", 0.3333, 0.1667, 0.4022], ["N", 0.5, 0.5, 0.4022], ["N", 0.6667, 0.8333, 0.4022], ["N", 0.5, 0.0, 0.4022], ["N", 0.6667, 0.3333, 0.4022], ["N", 0.8333, 0.6667, 0.4022], ["N", 0.8333, 0.1667, 0.4022], ["Ga", 0.0, 0.5, 0.3621], ["Ga", 0.1667, 0.8333, 0.3621], ["Ga", 0.0, 0.0, 0.3621], ["Ga", 0.1667, 0.3333, 0.3621], ["Ga", 0.3333, 0.6667, 0.3621], ["Ga", 0.3333, 0.1667, 0.3621], ["Ga", 0.5, 0.5, 0.3621], ["Ga", 0.6667, 0.8333, 0.3621], ["Ga", 0.5, 0.0, 0.3621], ["Ga", 0.6667, 0.3333, 0.3621], ["Ga", 0.8333, 0.6667, 0.3621], ["Ga", 0.8333, 0.1667, 0.3621], ["N", 0.1667, 0.6667, 0.3489], ["N", 0.3333, 1.0, 0.3489], ["N", 0.1667, 0.1667, 0.3489], ["N", 0.3333, 0.5, 0.3489], ["N", 0.5, 0.8333, 0.3489], ["N", 0.5, 0.3333, 0.3489], ["N", 0.6667, 0.6667, 0.3489], ["N", 0.8333, 1.0, 0.3489], ["N", 0.6667, 0.1667, 0.3489], ["N", 0.8333, 0.5, 0.3489], ["N", 0.0, 0.8333, 0.3489], ["N", 1.0, 0.3333, 0.3489], ["H", 0.3333, 1.0, 0.328], ["H", 0.1667, 0.1667, 0.328], ["H", 0.3333, 0.5, 0.328], ["H", 0.5, 0.8333, 0.328], ["H", 0.6667, 0.6667, 0.328], ["H", 0.6667, 0.1667, 0.328], ["H", 0.8333, 0.5, 0.328], ["H", 0.0, 0.8333, 0.328], ["H", 1.0, 0.3333, 0.328], ["Ga", 0.9997, 0.5035, 0.9981], ["Ga", 0.1676, 0.8368, 0.9995], ["Ga", 0.005, 0.0024, 0.9998], ["Ga", 0.1676, 0.3309, 0.0044], ["Ga", 0.3353, 0.6681, 0.0003], ["Ga", 0.3388, 0.1663, 0.0013], ["Ga", 0.4982, 0.4965, 0.001], ["Ga", 0.6638, 0.8305, 0.0018], ["Ga", 0.5031, 0.002, 0.0025], ["Ga", 0.6716, 0.336, 0.0004], ["Ga", 0.8276, 0.6663, 0.9977], ["Ga", 0.8345, 0.16, 0.9963], ["N", 0.1673, 0.6683, 0.0122], ["N", 0.3359, 0.0002, 0.0144], ["N", 0.1735, 0.1682, 0.0142], ["N", 0.3319, 0.4996, 0.0135], ["N", 0.5008, 0.8348, 0.0145], ["N", 0.5029, 0.3323, 0.0145], ["N", 0.6629, 0.6642, 0.0137], ["N", 0.8342, 0.9975, 0.0129], ["N", 0.674, 0.1682, 0.0123], ["N", 0.8359, 0.5051, 0.0128], ["N", 0.9974, 0.8317, 0.0121], ["N", 0.9991, 0.3324, 0.011], ["Ga", 0.1665, 0.6671, 0.0524], ["Ga", 0.3333, 0.9998, 0.0537], ["Ga", 0.1678, 0.166, 0.054], ["Ga", 0.3342, 0.5009, 0.0537], ["Ga", 0.5002, 0.8335, 0.0538], ["Ga", 0.5006, 0.3331, 0.0536], ["Ga", 0.6669, 0.6663, 0.0532], ["Ga", 0.8335, 0.0001, 0.0527], ["Ga", 0.6684, 0.1674, 0.0526], ["Ga", 0.8337, 0.5016, 0.0526], ["Ga", 0.9989, 0.8324, 0.0523], ["Ga", 0.9981, 0.3332, 0.0526], ["N", 0.0, 0.5, 0.0663], ["N", 0.1667, 0.8333, 0.0663], ["N", 0.0, 0.0, 0.0663], ["N", 0.1667, 0.3333, 0.0663], ["N", 0.3333, 0.6667, 0.0663], ["N", 0.3333, 0.1667, 0.0663], ["N", 0.5, 0.5, 0.0663], ["N", 0.6667, 0.8333, 0.0663], ["N", 0.5, 0.0, 0.0663], ["N", 0.6667, 0.3333, 0.0663], ["N", 0.8333, 0.6667, 0.0663], ["N", 0.8333, 0.1667, 0.0663], ["Ga", 0.0, 0.5, 0.1064], ["Ga", 0.1667, 0.8333, 0.1064], ["Ga", 0.0, 0.0, 0.1064], ["Ga", 0.1667, 0.3333, 0.1064], ["Ga", 0.3333, 0.6667, 0.1064], ["Ga", 0.3333, 0.1667, 0.1064], ["Ga", 0.5, 0.5, 0.1064], ["Ga", 0.6667, 0.8333, 0.1064], ["Ga", 0.5, 0.0, 0.1064], ["Ga", 0.6667, 0.3333, 0.1064], ["Ga", 0.8333, 0.6667, 0.1064], ["Ga", 0.8333, 0.1667, 0.1064], ["N", 0.1667, 0.6667, 0.1196], ["N", 0.3333, 1.0, 0.1196], ["N", 0.1667, 0.1667, 0.1196], ["N", 0.3333, 0.5, 0.1196], ["N", 0.5, 0.8333, 0.1196], ["N", 0.5, 0.3333, 0.1196], ["N", 0.6667, 0.6667, 0.1196], ["N", 0.8333, 1.0, 0.1196], ["N", 0.6667, 0.1667, 0.1196], ["N", 0.8333, 0.5, 0.1196], ["N", 0.0, 0.8333, 0.1196], ["N", 1.0, 0.3333, 0.1196], ["Ga", 0.1667, 0.6667, 0.1597], ["Ga", 0.3333, 1.0, 0.1597], ["Ga", 0.1667, 0.1667, 0.1597], ["Ga", 0.3333, 0.5, 0.1597], ["Ga", 0.5, 0.8333, 0.1597], ["Ga", 0.5, 0.3333, 0.1597], ["Ga", 0.6667, 0.6667, 0.1597], ["Ga", 0.8333, 1.0, 0.1597], ["Ga", 0.6667, 0.1667, 0.1597], ["Ga", 0.8333, 0.5, 0.1597], ["Ga", 0.0, 0.8333, 0.1597], ["Ga", 1.0, 0.3333, 0.1597], ["N", 0.0, 0.5, 0.1728], ["N", 0.1667, 0.8333, 0.1728], ["N", 0.0, 0.0, 0.1728], ["N", 0.1667, 0.3333, 0.1728], ["N", 0.3333, 0.6667, 0.1728], ["N", 0.3333, 0.1667, 0.1728], ["N", 0.5, 0.5, 0.1728], ["N", 0.6667, 0.8333, 0.1728], ["N", 0.5, 0.0, 0.1728], ["N", 0.6667, 0.3333, 0.1728], ["N", 0.8333, 0.6667, 0.1728], ["N", 0.8333, 0.1667, 0.1728], ["Ga", 0.0, 0.5, 0.2129], ["Ga", 0.1667, 0.8333, 0.2129], ["Ga", 0.0, 0.0, 0.2129], ["Ga", 0.1667, 0.3333, 0.2129], ["Ga", 0.3333, 0.6667, 0.2129], ["Ga", 0.3333, 0.1667, 0.2129], ["Ga", 0.5, 0.5, 0.2129], ["Ga", 0.6667, 0.8333, 0.2129], ["Ga", 0.5, 0.0, 0.2129], ["Ga", 0.6667, 0.3333, 0.2129], ["Ga", 0.8333, 0.6667, 0.2129], ["Ga", 0.8333, 0.1667, 0.2129], ["N", 0.1667, 0.6667, 0.226], ["N", 0.3333, 1.0, 0.226], ["N", 0.1667, 0.1667, 0.226], ["N", 0.3333, 0.5, 0.226], ["N", 0.5, 0.8333, 0.226], ["N", 0.5, 0.3333, 0.226], ["N", 0.6667, 0.6667, 0.226], ["N", 0.8333, 1.0, 0.226], ["N", 0.6667, 0.1667, 0.226], ["N", 0.8333, 0.5, 0.226], ["N", 0.0, 0.8333, 0.226], ["N", 1.0, 0.3333, 0.226], ["H", 0.3333, 1.0, 0.2469], ["H", 0.1667, 0.1667, 0.2469], ["H", 0.3333, 0.5, 0.2469], ["H", 0.5, 0.8333, 0.2469], ["H", 0.6667, 0.6667, 0.2469], ["H", 0.6667, 0.1667, 0.2469], ["H", 0.8333, 0.5, 0.2469], ["H", 0.0, 0.8333, 0.2469], ["H", 1.0, 0.3333, 0.2469], ["O", 0.1449, 0.7423, 0.8001], ["Ge", 0.0867, 0.1323, 0.7479], ["Ge", 0.9255, 0.5743, 0.6361], ["O", 0.4793, 0.0189, 0.6121], ["Ge", 0.2541, 0.031, 0.6307], ["Ge", 0.4427, 0.2128, 0.8949], ["O", 0.1784, 0.2099, 0.7773], ["O", 0.8011, 0.4869, 0.7186], ["O", 0.7046, 0.0664, 0.8488], ["Ge", 0.2533, 0.7404, 0.8986], ["Hf", 0.2412, 0.892, 0.834], ["O", 0.4383, 0.3007, 0.7951], ["O", 0.8437, 0.9016, 0.926], ["O", 0.8018, 0.0028, 0.658], ["O", 0.5688, 0.8726, 0.9148], ["O", 0.2871, 0.6057, 0.8103], ["O", 0.3434, 0.7966, 0.7196], ["O", 0.6626, 0.8119, 0.6137], ["O", 0.7862, 0.6713, 0.9612], ["Ge", 0.0706, 0.3227, 0.9045], ["Ge", 0.5173, 0.3423, 0.9511], ["O", 0.9007, 0.7725, 0.7962], ["Ge", 0.8097, 0.176, 0.735], ["Ge", 0.095, 0.4115, 0.6335], ["O", 0.835, 0.1353, 0.9591], ["O", 0.1649, 0.5475, 0.7569], ["O", 0.4947, 0.6438, 0.6612], ["O", 0.45, 0.8392, 0.7706], ["O", 0.4429, 0.9187, 0.8245], ["O", 0.3251, 0.5484, 0.7097], ["Hf", 0.5686, 0.1282, 0.8388], ["O", 0.4566, 0.4368, 0.8586], ["O", 0.6426, 0.4804, 0.7612], ["O", 0.9833, 0.458, 0.8037], ["Ge", 0.8473, 0.2907, 0.7961], ["O", 0.5198, 0.3589, 0.916], ["Ge", 0.0615, 0.8294, 0.7803], ["O", 0.3601, 0.6743, 0.9636], ["O", 0.3384, 0.6416, 0.894], ["O", 0.4706, 0.458, 0.9646], ["Ge", 0.8102, 0.1551, 0.6459], ["O", 0.9666, 0.983, 0.6117], ["O", 0.6821, 0.8802, 0.8057], ["O", 0.1421, 0.0073, 0.6599], ["Ge", 0.0263, 0.496, 0.9302], ["O", 0.6649, 0.3451, 0.9634], ["O", 0.4171, 0.522, 0.7596], ["Ge", 0.896, 0.4423, 0.6964], ["O", 0.0794, 0.6389, 0.9077], ["O", 0.3605, 0.1024, 0.8319], ["O", 0.3661, 0.6781, 0.6119], ["O", 0.8175, 0.288, 0.7607], ["O", 0.6035, 0.6487, 0.9136], ["O", 0.5005, 0.2689, 0.7148], ["O", 0.3789, 0.1671, 0.9633], ["Ge", 0.8242, 0.9038, 0.633], ["Ge", 0.5058, 0.466, 0.7818], ["O", 0.487, 0.9827, 0.9637], ["Ge", 0.5208, 0.7231, 0.8945], ["O", 0.2115, 0.5225, 0.6581], ["O", 0.0137, 0.5, 0.6157], ["O", 0.5588, 0.7288, 0.8586], ["Ge", 0.6291, 0.4316, 0.7262], ["Ge", 0.5071, 0.8788, 0.7373], ["O", 0.9294, 0.3574, 0.9061], ["O", 0.0887, 0.7567, 0.7495], ["O", 0.6494, 0.3187, 0.6141], ["Ge", 0.1013, 0.8785, 0.7248], ["O", 0.4046, 0.1214, 0.6544], ["O", 0.0193, 0.152, 0.912], ["O", 0.92, 0.1101, 0.7422], ["Ge", 0.4981, 0.655, 0.6252], ["O", 0.283, 0.8424, 0.8701], ["Ge", 0.2676, 0.1696, 0.8049], ["O", 0.5377, 0.5915, 0.8083], ["Ge", 0.34, 0.4995, 0.6735], ["Ge", 0.0042, 0.8338, 0.6666], ["O", 0.806, 0.1445, 0.6106], ["Ge", 0.5792, 0.5926, 0.8439], ["Ge", 0.7168, 0.7489, 0.9409], ["O", 0.1636, 0.3451, 0.6112], ["O", 0.3251, 0.8298, 0.9296], ["Hf", 0.3249, 0.1769, 0.6933], ["O", 0.3813, 0.0619, 0.9142], ["O", 0.8989, 0.9579, 0.8406], ["O", 0.7549, 0.6449, 0.8454], ["O", 0.2, 0.2341, 0.8297], ["O", 0.3319, 0.342, 0.6734], ["O", 0.284, 0.1908, 0.8828], ["O", 0.3047, 0.1734, 0.6099], ["Ge", 0.7962, 0.0207, 0.8262], ["O", 0.0426, 0.9513, 0.7512], ["O", 0.2598, 0.9876, 0.7105], ["Ge", 0.8961, 0.8021, 0.8323], ["O", 0.9783, 0.5241, 0.9618], ["O", 0.848, 0.6259, 0.6123], ["O", 0.6331, 0.8188, 0.9635], ["O", 0.5882, 0.7815, 0.7289], ["O", 0.9669, 0.8092, 0.7014], ["O", 0.507, 0.5159, 0.6118], ["Ge", 0.2126, 0.6228, 0.7248], ["Ge", 0.2743, 0.3084, 0.8609], ["O", 0.6942, 0.262, 0.8117], ["O", 0.8415, 0.4531, 0.663], ["O", 0.1524, 0.4376, 0.9329], ["O", 0.8625, 0.2743, 0.7048], ["O", 0.1819, 0.8938, 0.964], ["O", 0.0471, 0.0728, 0.9655], ["O", 0.5793, 0.5427, 0.7094], ["O", 0.1876, 0.1898, 0.7185], ["O", 0.0487, 0.8268, 0.8462], ["O", 0.177, 0.8741, 0.6132], ["Ge", 0.4892, 0.602, 0.7284], ["O", 0.5657, 0.2199, 0.8724], ["Ge", 0.337, 0.9923, 0.9466], ["Ge", 0.1454, 0.5834, 0.7918], ["Ge", 0.4764, 0.8277, 0.9468], ["O", 0.1656, 0.3666, 0.8738], ["O", 0.6648, 0.1581, 0.6585], ["O", 0.9708, 0.2937, 0.6561], ["Hf", 0.4774, 0.7808, 0.8063], ["Ge", 0.5575, 0.166, 0.633], ["O", 0.1917, 0.984, 0.7969], ["Ge", 0.9274, 0.0667, 0.9417], ["O", 0.0514, 0.7129, 0.6559], ["O", 0.8393, 0.7842, 0.6538], ["O", 0.6313, 0.0499, 0.7299], ["O", 0.8952, 0.1667, 0.8048], ["O", 0.0733, 0.5681, 0.7028]]}, "definitions": "The barrier for holes is the channel's valence edge less the insulator's, and that for electrons is the insulator's conduction edge less the channel's. By our own rule, the glass's valence edge passes over one filled level for every 20 anions, which in oxides usually puts it 0.2 to 0.7 eV under the highest, and with nitrogen can put it further. Its conduction edge passes over up to as many empty levels that are spread over fewer than ten atoms.", "run_times": ["r²SCAN and HSE06 on the channel's crystal (4 atoms): 11 s on 16 vCPUs (Intel Xeon).", "melt, quench and vibrations of the glass with PET-MAD, 6 runs (114 atoms): 2,131 to 3,121 s each on 4 vCPUs (AMD EPYC).", "r²SCAN relaxation of the glass in the DFT code, 6 runs (114 atoms): 159 to 600 s each on 16 vCPUs (AMD EPYC, Intel Xeon).", "levels of the glass in the DFT code, once with HSE06 and twice with dielectric-dependent PBE0, 6 runs (114 atoms): 840 to 1,752 s each on 16 vCPUs (Intel Xeon).", "melt and quench of the insulator on the channel with PET-MAD, 10 runs (297 atoms): 1,336 to 2,138 s each on 16 vCPUs (AMD EPYC).", "r²SCAN relaxation of the stack in the DFT code, 10 runs (387 atoms): 383 to 816 s each on 16 vCPUs (AMD EPYC, Intel Xeon)."]}